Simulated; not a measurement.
{"material": "amorphous Ge₄₁As₂₀Sb₈Te₃₁", "nominal_atomic_percent": {"As": 20.0, "Ge": 41.0, "Sb": 8.0, "Te": 31.0}, "how_its_cells_were_made": "A learned potential (a NEP) cooled 6 melts of about 100 atoms (starting temperature 1200 K) at 0.7 K/ps, under 0.3 GPa, and another, PET-MAD, annealed them. VASP, in r²SCAN+rVV10 without spin, then relaxed each glass's atoms and volume at 0 K. The melts were cooled under a load, which was chosen to bring six trial glasses near their measured densities. So fast a quench leaves more disorder than a real glass has, and the composition may really crystallise or unmix.", "cell": "Number 5 of 6. One cell's values scatter about the glass's.", "atoms_in_the_cell": {"As": 20, "Ge": 41, "Sb": 8, "Te": 31}, "structure": {"method": "A learned potential's quench, last relaxed in r²SCAN+rVV10 by our DFT code.", "cubic_cell_side_angstrom": 14.344, "positions_angstrom": {"As": [[4.6, 7.31, 2.04], [6.98, 7.24, 2.67], [9.63, 9.81, 0.56], [1.71, 8.13, 4.83], [4.14, 9.67, 1.74], [0.75, 3.63, 13.54], [7.04, 9.09, 6.13], [13.1, 12.21, 11.9], [9.78, 6.23, 3.89], [10.78, 11.46, 11.64], [0.19, 9.82, 8.81], [3.62, 0.77, 13.3], [5.12, 10.05, 4.88], [2.23, 4.14, 11.6], [5.89, 1.39, 3.15], [10.77, 3.25, 5.49], [5.57, 12.41, 5.53], [7.48, 6.37, 0.45], [13.53, 8.43, 10.56], [13.47, 1.72, 13.42]], "Ge": [[12.16, 5.12, 4.28], [0.86, 13.57, 8.71], [10.85, 2.98, 7.95], [1.04, 1.44, 9.82], [3.17, 1.88, 11.13], [9.02, 3.16, 2.01], [9.62, 7.39, 11.49], [12.9, 4.3, 8.26], [8.38, 8.29, 13.51], [4.15, 4.85, 12.97], [1.83, 9.31, 2.72], [8.98, 4.01, 9.18], [13.19, 1.84, 10.93], [8.8, 13.77, 0.72], [4.98, 1.68, 9.38], [9.96, 4.68, 11.51], [8.75, 4.02, 4.36], [4.92, 14.02, 7.78], [11.0, 12.05, 8.85], [3.29, 14.25, 3.68], [0.09, 13.53, 6.33], [13.49, 11.96, 9.45], [2.49, 2.41, 0.36], [3.07, 8.81, 14.0], [14.17, 10.07, 12.26], [7.03, 12.33, 13.99], [6.48, 13.38, 3.46], [13.6, 9.25, 0.09], [11.03, 0.18, 14.14], [7.4, 1.46, 1.18], [7.55, 1.92, 9.28], [5.95, 1.63, 13.45], [13.04, 9.41, 6.79], [9.54, 5.52, 1.5], [4.5, 3.32, 5.98], [3.84, 7.0, 4.39], [6.74, 2.71, 5.08], [11.54, 8.32, 0.98], [6.16, 9.4, 8.51], [13.99, 10.45, 2.17], [11.16, 9.23, 10.66]], "Sb": [[5.75, 6.53, 6.33], [11.67, 0.65, 9.01], [2.88, 9.95, 6.47], [7.99, 11.79, 6.49], [8.72, 6.12, 7.68], [0.44, 13.82, 0.02], [11.32, 0.8, 4.55], [9.16, 0.07, 10.49]], "Te": [[7.44, 7.3, 9.9], [7.31, 11.87, 9.14], [9.6, 1.99, 12.61], [4.37, 7.34, 12.26], [6.33, 13.84, 11.93], [3.17, 12.48, 9.15], [8.07, 9.66, 2.67], [4.76, 4.14, 8.42], [7.86, 1.0, 6.74], [12.7, 4.55, 10.93], [6.44, 3.86, 12.14], [1.66, 12.26, 4.62], [5.02, 12.91, 1.32], [11.41, 2.04, 1.9], [2.78, 4.54, 4.47], [9.04, 12.89, 3.14], [1.16, 1.25, 2.27], [1.03, 3.49, 8.17], [10.64, 9.37, 8.03], [3.86, 7.67, 8.08], [1.06, 7.42, 0.79], [12.8, 12.77, 1.82], [11.72, 5.86, 0.16], [3.13, 1.05, 6.18], [3.95, 4.37, 1.18], [13.13, 6.29, 6.61], [2.32, 10.76, 12.44], [12.3, 12.07, 6.05], [12.29, 8.84, 3.44], [13.86, 1.57, 5.42], [6.44, 9.98, 12.88]]}}, "density": {"method": "The volume that VASP's r²SCAN+rVV10 gave after the learned potential's quench.", "known_error": "It was about 4% under the measured density in 32 chalcogenide glasses and films.", "g_per_cm3": 5.29}, "thermal_conductivity": {"method": "Calculated by the harmonic theory of Allen and Feldman, in r²SCAN+rVV10 without spin, by our plane-wave PAW DFT code. That relaxed the cell's atoms again at its volume, to 0.003 eV/Å, and found its force constants by perturbation theory, at 300 eV and Γ. They were interpolated to 4×4×4 wavevectors. The long-ranged forces of the Born charges are left out in this cell, where the filled and empty levels at that k-point, which may be a defect's, lie within 0.5 eV, and the levels there are smeared by 0.05 eV. A mode's diffusivity sums its couplings to the others by the heat flux, and we gave that sum's delta function a Gaussian's standard deviation of 0.4 meV, which is four spacings of the lower half of the modes. The modes have Bose–Einstein statistics, and the structure is frozen at every temperature. Anharmonicity, the long free paths of sound waves, any electrons' heat and a film's interfaces are left out.", "known_error": "It usually reads low, and it failed its check on changes. For about 35 chalcogenide glasses and films at room temperature, it gave a median of about 0.75 of the measured value, and 0.6 to 1.15 for eight in ten. Most bulk selenides read about 0.7, as did Ge₂Sb₂Te₅, the best-measured film, while one laboratory's films and two Te-rich glasses mostly read high. It followed the changes among bulk Ge–Ga–Se glasses, but among like tellurides it did worse than assuming none. Other temperatures are unchecked, and many such glasses soften or crystallise below 600 K.", "at_300_k_w_per_m_k": 0.16, "along_x_y_and_z_at_300_k_w_per_m_k": [0.155, 0.165, 0.159], "by_temperature_w_per_m_k": {"100 K": 0.145, "150 K": 0.154, "200 K": 0.157, "250 K": 0.159, "300 K": 0.16, "400 K": 0.161, "500 K": 0.161, "600 K": 0.161}}, "run_times": ["r²SCAN+rVV10 relaxation, perturbation theory and Allen–Feldman sums in our DFT code (100 atoms): 1,114 s on 16 vCPUs (AMD EPYC)."]}